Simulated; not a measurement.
{"formula": "Pd3Cu2Au8", "space_group": "P2/m", "property": "optical response and colour of a metal", "method": {"name": "r²SCAN", "program": "dft", "known_error": "In our tests on 21 metals, its reflectance near 633 nm missed the measured one by 4 percentage points in the median, but by 19 to 28 in copper, TiN and AuAl₂, and in an earlier test by 38 in VN."}, "notes": ["The spectrum is that of independent particles, without local fields or spin–orbit coupling. The free electrons' damping isn't calculated, but taken as 0.1 eV. The transitions between bands are smeared by 0.1 eV, and their lifetimes, which would smooth peaks and dips, are left out.", "A reflectance is a flat surface's at normal incidence, and the colour is that of its mirror reflection in daylight. They and ε are means over polarisations. The film is free-standing and has that mean ε, and the sunlight is AM1.5G. The sphere is far smaller than the wavelength, and a value for a range is a mean over photon energy.", "r²SCAN puts the filled d bands of Au too high, so any transitions from them begin too low, in a true metal by some tenths of an eV.", "The lowest plasmon is taken as the first energy at which ε₁ rises through zero with an ε₂ under 2, or under 5 if that zero is sharp."], "structure": {"cell": {"a": 6.404, "b": 4.039, "c": 8.449, "beta": 102.38}, "sites": [["Pd", "1a", 0, 0, 0], ["Pd", "2n", 0.2774, 0.5, 0.9224], ["Cu", "2m", 0.306, 0, 0.425], ["Au", "2m", 0.1087, 0, 0.6787], ["Au", "2m", 0.4368, 0, 0.1485], ["Au", "2n", 0.1522, 0.5, 0.2316], ["Au", "2n", 0.3916, 0.5, 0.6239]], "relaxed_in": "r²SCAN", "starting_structure": "a calculated one from the Alexandria database"}, "values": {"unscreened_plasma_energy_of_free_electrons_eV": 5.3, "least_unscreened_plasma_energy_over_polarisations_eV": 4.98, "polarisation_of_plasmon_and_onset": "in the direction in which the crystal conducts best", "lowest_plasmon_eV": null, "interband_onset_eV": null, "reflectance_percent": {"450 nm": 52, "550 nm": 59, "633 nm": 62, "650 nm": 63}, "permittivity_at_633_nm": {"ε1": -8.3, "ε2": 15}, "interband_ε2": {"0.5 eV": 107, "0.75 eV": 49, "1 eV": 29, "1.25 eV": 22, "1.5 eV": 18, "2 eV": 14, "3 eV": 9.9, "5 eV": 5.2}, "plasmonic_quality_−ε1/ε2_at_633_nm": 0.56, "colour_CIELAB": {"L*": 81, "a*": 0, "b*": 6, "C*": 6}, "sunlight_absorbed_by_an_opaque_piece_percent": 32, "daylight_through_a_10_nm_film_percent": 31, "width_of_hyperbolic_range_eV": 0.0, "absorption_of_a_small_sphere_in_water_um2_per_um3": {"400 to 700 nm": 22, "700 to 1350 nm": 4.7}, "mean_interband_ε2_from_800_to_2500_nm": 38}, "ground_state": {"method": "r²SCAN", "program": "dft", "energy_above_hull_meV_per_atom": 51, "magnetic_order": "none"}, "notes_on_the_results": {"notes": ["The free electrons' plasma energy is 5.30 eV (5.7 at 47° from c, 5.2 at 35° from a and 5.0 along b). The plasmon is given for light polarised in the direction in which the crystal conducts best. That polarisation's ε₁ first rises through zero at 6.08 eV, but with an ε₂ of 3.9 that is too damped to count as a plasmon. With such a loss a zero counts only if its width is under a fifth of its energy, and this one's width is more than that energy. That polarisation has no plasmon up to 24 eV.", "For light polarised in the direction in which the crystal conducts best, the ε₂ of the transitions between bands is already over 1 at 0.3 eV, the lowest energy that is looked at, so no onset is given.", "At 633 nm, depending on the polarisation, the reflectance runs from 60 to 65%, a contrast of 5 points.", "The absorption of a small sphere of it in water has no strong, clear peak between 0.5 and 5 eV, but rises to 82 μm² per μm³ by 5 eV. The sphere's plasmon needs ε₁ near −3.5 and a small ε₂.", "From 5.96 eV to 7.81 eV, ε₁ is negative for one polarisation and positive for another. But to count as hyperbolic it has to be larger in size than ε₂ in both, and no such range is 0.05 eV wide. Within that stretch it comes nearest at 6.18 eV, where ε is −0.19 + 4.2i at 6° from a and 0.17 + 4.0i nearly perpendicular to the ab plane."]}, "run_times": {"this_property": ["r²SCAN single point with independent-particle optics (13 atoms, 280 k-points, 140-point k-mesh for the optics, 203 bands, k·p interpolation between the k-points): 2.4 min on 16 vCPUs (Intel Xeon)."]}}